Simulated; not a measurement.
{"material": "amorphous Si₆₆La₃₄ oxynitride with 15% N", "nominal_atomic_percent": {"La": 12.58, "N": 9.45, "O": 53.55, "Si": 24.42}, "how_its_cells_were_made": "The learned potential PET-MAD-S 1.6 cooled 6 melts of about 100 atoms (starting temperature 3900 to 4400 K) at 85 to 97 K/ps, with its pressure corrected to DFT's, to 45% of their starting temperature, and then to 300 K in a few ps. VASP, in r²SCAN+rVV10 without spin, then relaxed each glass's atoms and volume at 0 K. Springs kept the hot anions from pairing. So fast a quench leaves more disorder than a real glass has, and the composition may really crystallise or unmix.", "cell": "Number 3 of 6. One cell's values scatter about the glass's.", "atoms_in_the_cell": {"La": 13, "N": 9, "O": 54, "Si": 24}, "structure": {"method": "A learned potential's quench, last relaxed in r²SCAN+rVV10 by our DFT code.", "cubic_cell_side_angstrom": 11.154, "positions_angstrom": {"La": [[2.75, 5.57, 7.25], [6.59, 4.76, 8.62], [8.94, 8.11, 5.85], [7.76, 0.03, 1.35], [4.6, 2.08, 7.01], [4.03, 4.12, 3.82], [0.71, 9.19, 8.68], [7.65, 5.43, 2.04], [4.22, 11.08, 3.55], [10.88, 10.94, 3.89], [5.33, 9.39, 7.11], [0.47, 5.95, 3.01], [3.28, 0.62, 10.41]], "N": [[2.15, 7.22, 9.48], [10.79, 1.8, 8.56], [0.12, 4.64, 8.05], [2.03, 6.78, 4.75], [10.93, 4.34, 4.66], [2.01, 8.85, 6.52], [0.82, 10.17, 1.96], [11.11, 7.12, 6.77], [8.24, 0.41, 8.98]], "O": [[4.53, 4.23, 7.95], [1.91, 7.86, 1.01], [4.34, 7.36, 7.97], [3.44, 5.86, 0.22], [6.69, 7.35, 6.13], [11.08, 8.57, 4.57], [6.46, 2.41, 8.37], [8.67, 10.22, 4.86], [9.89, 9.91, 7.54], [0.49, 2.02, 6.13], [10.27, 3.86, 10.44], [9.1, 6.5, 8.41], [0.78, 5.73, 0.25], [2.36, 3.62, 5.42], [9.05, 5.27, 6.34], [9.25, 8.86, 9.77], [6.72, 4.21, 10.91], [7.45, 9.12, 7.92], [9.45, 6.46, 10.98], [6.92, 2.77, 2.06], [5.38, 0.23, 9.02], [0.85, 10.92, 10.49], [2.93, 8.9, 3.13], [3.39, 10.27, 1.05], [9.94, 4.82, 1.66], [4.74, 8.25, 10.35], [5.17, 4.54, 1.72], [2.44, 2.1, 8.19], [1.3, 11.14, 7.35], [4.65, 7.99, 4.73], [6.86, 1.62, 10.91], [3.72, 6.45, 2.74], [7.13, 7.09, 10.0], [8.83, 1.25, 6.45], [1.91, 4.07, 2.39], [10.06, 0.58, 1.35], [5.78, 2.66, 4.56], [6.41, 0.16, 5.92], [3.19, 9.65, 8.94], [1.38, 1.62, 1.05], [0.78, 2.12, 3.62], [8.83, 3.18, 8.38], [4.55, 2.37, 0.25], [8.14, 3.92, 4.1], [6.34, 6.12, 3.75], [9.26, 6.24, 3.91], [6.16, 11.0, 2.75], [3.29, 1.95, 2.91], [7.02, 9.22, 0.36], [3.78, 11.05, 6.26], [8.07, 1.33, 4.01], [5.79, 6.95, 1.08], [4.65, 5.55, 5.63], [1.82, 10.95, 4.71]], "Si": [[10.3, 5.8, 7.38], [2.25, 10.45, 6.17], [6.69, 1.12, 9.34], [10.43, 3.47, 8.86], [1.03, 1.58, 7.61], [7.9, 0.39, 5.38], [3.29, 7.53, 3.93], [2.06, 6.68, 11.03], [9.15, 1.56, 8.02], [1.83, 2.45, 2.38], [7.15, 2.64, 3.71], [8.66, 9.93, 8.56], [0.99, 7.86, 5.62], [9.36, 4.84, 4.78], [4.52, 5.96, 1.39], [6.16, 8.01, 11.02], [6.01, 2.96, 0.54], [2.23, 9.34, 1.68], [0.4, 0.21, 0.83], [8.74, 7.3, 9.77], [5.68, 6.68, 5.09], [10.42, 5.16, 0.18], [3.58, 8.1, 9.2], [0.86, 3.11, 4.98]]}}, "density": {"method": "The volume that VASP's r²SCAN+rVV10 gave after the learned potential's quench.", "known_error": "It was 4% from the measured density (root mean square) in 45 oxide glasses and dense films.", "g_per_cm3": 4.15}, "thermal_conductivity": {"method": "Calculated by the harmonic theory of Allen and Feldman, in r²SCAN+rVV10 without spin, by our plane-wave PAW DFT code. That relaxed the cell's atoms again at its volume, to 0.003 eV/Å, and found its force constants by perturbation theory, at 500 eV and Γ. They were interpolated to 4×4×4 wavevectors, with the long-ranged forces of the Born charges. A mode's diffusivity sums its couplings to the others by the heat flux, and we gave that sum's delta function a Gaussian's standard deviation of 1.3 meV, which is four spacings of the lower half of the modes. The modes have Bose–Einstein statistics, and the structure is frozen at every temperature. Anharmonicity, the long free paths of sound waves, any electrons' heat and a film's interfaces are left out.", "known_error": "It usually reads low, and it failed its check on films. For about 55 bulk oxide glasses at room temperature, it gave a median 0.8 of the measured value, and 0.65 to 1.1 for eight in ten. About a quarter of those were measured as diffusivities, which we multiplied by our own heat capacities. For 19 oxide and nitride films the median was 0.8 too, but that range was 0.5 to 1.6, and it predicted the changes between one laboratory's films no better than assuming none. In–Zn and In–Ga–Zn oxides read 0.45 to 0.75, and no oxide of Hf or Zr could be checked. Other temperatures are nearly unchecked, and the cold values can be much lower still, as Si₃N₄'s was at 100 K.", "cautions": ["Some of these results are doubtful; see the notes after them."], "at_300_k_w_per_m_k": 0.711, "along_x_y_and_z_at_300_k_w_per_m_k": [0.757, 0.694, 0.681], "by_temperature_w_per_m_k": {"100 K": 0.363, "150 K": 0.496, "200 K": 0.591, "250 K": 0.66, "300 K": 0.711, "400 K": 0.779, "500 K": 0.821, "600 K": 0.847}, "notes_on_the_results": {"cautions": ["In this cell, some interpolated modes away from Γ are imaginary, and are left out."]}}, "dielectric_response": {"method": "Perturbation theory in r²SCAN+rVV10 by our DFT code, on a shifted 2×2×2 mesh, with the ions' part from the harmonic modes at Γ. One soft mode can dominate that part in a cell.", "known_error": "These weren't themselves checked against measurements. In 356 oxide cells both constants were a median 2% above those of a method in VASP, whose static constant erred by about 25% against measured oxides. That one was 1.6 to 1.8 times too high for five of nine films with much La or Zr, and only 0.4 to 0.6 of the four highest measured constants, those of Nb₂O₅, SrTa₂O₆, LaLuO₃ and a bismuth borate.", "electronic_dielectric_constant": 3.24, "static_dielectric_constant": 17.3, "mean_born_charges_e": {"La": 4.0, "N": -2.29, "O": -2.03, "Si": 3.26}}, "run_times": ["r²SCAN+rVV10 relaxation, perturbation theory with a field and Allen–Feldman sums in our DFT code (100 atoms): 519 s on 16 vCPUs (AMD EPYC)."]}